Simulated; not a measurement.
{"formula": "Mg5Rh6Sn", "space_group": "Cmmm", "property": "plasma frequency and Fermi velocity", "method": {"name": "r²SCAN", "program": "The DFT code and BoltzTraP2 26.3.1", "known_error": "In our tests on 28 metals, its plasma frequencies missed the measured ones by 13% in the median and were mostly too high, most of all in the magnets Fe and FeSn, at 1.7 and 2.6 times the measured."}, "notes": ["BoltzTraP2 interpolated the bands from 478 irreducible k-points. The sums over the Fermi surface are at 300 K, without spin–orbit coupling. The plasma frequency is Drude's, unscreened. All electrons are taken to have one mean free path λ, which isn't calculated. Correlations that make electrons heavier are left out."], "values": {"plasma_frequency_eV": 5.45, "rms_fermi_velocity_1e5_m_per_s": 6.85, "resistivity_times_mean_free_path_1e-16_ohm_m2": 11.7, "lowest_plasma_frequency_eV": 5.25, "highest_plasma_frequency_eV": 5.74, "resistivity_times_mean_free_path_along_best_axis_1e-16_ohm_m2": 10.7, "resistivity_times_mean_free_path_along_worst_axis_1e-16_ohm_m2": 12.5}, "structure": {"cell": {"a": 4.401, "b": 13.174, "c": 6.207}, "sites": [["Mg", "2a", 0, 0, 0], ["Mg", "4i", 0, 0.3339, 0], ["Mg", "4j", 0, 0.33, 0.5], ["Rh", "4l", 0, 0.5, 0.2514], ["Rh", "8n", 0, 0.1659, 0.249], ["Sn", "2d", 0, 0, 0.5]], "relaxed_in": "r²SCAN", "starting_structure": "a calculated one from the Alexandria database"}, "ground_state": {"method": "r²SCAN", "program": "dft", "energy_above_hull_meV_per_atom": 0, "magnetic_order": "none"}, "notes_on_the_results": {"notes": ["The plasma frequency is 5.74 eV along a, 5.36 along b and 5.25 along c, with a root mean square of 5.45. On their own k-mesh, these sums have 0.36 states per eV and atom at the Fermi level.", "The resistivity times λ is 10.7 × 10⁻¹⁶ Ω m² along a, 12.2 along b and 12.5 along c, with a harmonic mean of 11.7."]}, "run_times": {"this_property": ["r²SCAN single point with band energies, 5 runs (12 atoms, 270 k-points): from 13 s (bands at 88 k-points) to 22 s (bands at 478 k-points) on 16 vCPUs (AMD EPYC), summing to 81 s.", "BoltzTraP2, band interpolation and Boltzmann transport, 3 runs (12 atoms, 6 bands): from 10 s (88 irreducible k-points) to 11 s (478 irreducible k-points) on 4 vCPUs (AMD EPYC), summing to 32 s.", "Together these used 24 vCPU-minutes."]}}